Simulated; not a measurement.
{"material": "amorphous Ta₆₆Y₂₁Al₁₃ oxide", "family": "amorphous high-κ oxides", "design": {"base": "Ta", "second": "Al", "second_percent": 13, "third": "Y", "third_percent": 21, "fourth": null, "fourth_percent": 0, "nitrogen": 0}, "nominal_atomic_percent": {"Al": 4.11, "O": 68.35, "Ta": 20.89, "Y": 6.65}, "method": "One cell of this glass, which learned potentials quenched from the melt and DFT then relaxed. One cell's values scatter about the glass's. Springs kept the hot anions from pairing. So fast a quench leaves more disorder than a real glass has, and the composition may really crystallise or unmix. VASP then calculated the cells in r²SCAN+rVV10 at one k-point, without spin. A cell counts as relaxed if no force is over 0.15 eV/Å. A learned potential proposes how the ions follow a strain or a field, and directions in which it slides are pinned. That can leave one cell's modulus a fifth too high. The moduli are Voigt's averages, an upper bound. Neighbours are counted within 1.32 times the cation's usual distance to its three nearest anions, and their means are over the cations. The mean bond length averages each kind of bond's median. The formation energy is from the elements' crystals and molecules, whose runs had their own cutoff and k-meshes, with no correction. The electrons' responses are plain r²SCAN's. The spectrum is of independent electrons on a finer mesh, with the empty bands raised by HSE06's shift. Tauc's line is fitted where α is 30,000 to 200,000 per cm, and no gap is given where it ends well below the cells' lowest transitions. The index is at 633 nm, from ε∞ in a finite field, with that spectrum's dispersion.", "check_against_measurements": {"summary": "Against measurements on dense films and bulk glasses of oxides and oxynitrides, this method's mean error, and its root-mean-square error in a change, were: density 1% low and 5% (45 cases); Young's modulus 18% low and 21% (29 cases); index 1% high and 3% (34 cases); dielectric constant κ 3% low and 37% (76 cases); Tauc gap 13% low and 23% (31 cases, and 1 with no value). Over amorphous materials of all sorts, they were 1% high and 2% for 50 bond lengths, and 1% high and 13% for 53 coordination numbers. No formation energy or thermal conductivity was compared.", "properties": {"density": {"bar": "met", "least_change_taken_as_resolved": "12%"}, "Young's modulus": {"bar": "missed, with an error in a change of 21% (23% among films), against a bar of 11% and 64% for predicting no change", "least_change_taken_as_resolved": "26%"}, "refractive index": {"bar": "missed, with an error in a change of 4.1% among films, against a bar of 3.5% and 19% for predicting no change", "least_change_taken_as_resolved": "7%"}, "dielectric constant κ": {"bar": "missed, with an error in a change of 37% (45% among films), against a bar of 15% and 90% for predicting no change", "least_change_taken_as_resolved": "57%"}, "Tauc gap": {"bar": "missed, with an error in a change of 23%, against a bar of 9% and 39% for predicting no change", "least_change_taken_as_resolved": "26%"}, "mean bond length": {"bar": "missed, with an error in a change of 2.7% among films, against a bar of 2% and 22% for predicting no change", "least_change_taken_as_resolved": "4%"}, "mean coordination number": {"bar": "missed, with an error in a change of 13% (15% among films), against a bar of 10% and 69% for predicting no change", "least_change_taken_as_resolved": "17%"}}}, "atoms_in_the_cell": {"Al": 4, "O": 69, "Ta": 21, "Y": 7}, "density_g_per_cm3": 6.722, "youngs_modulus_gpa": 97.125, "mean_coordination": 5.812, "mean_bond_length_angstrom": 2.044, "formation_energy_ev_per_atom": -3.221, "static_dielectric_constant": 15.473, "refractive_index": 1.989, "tauc_gap_ev": 4.926, "bulk_modulus_gpa": 73.024, "shear_modulus_gpa": 37.989, "electronic_dielectric_constant": 3.818, "hse06_gap_between_levels_at_gamma_ev": 4.645, "failures": [], "structure_from_the_learned_potential": {"cubic_cell_side_angstrom": 11.323, "positions_angstrom": {"Al": [[6.215, 5.109, 8.352], [4.334, 8.395, 1.465], [5.019, 10.6, 5.88], [10.907, 2.62, 10.903]], "O": [[7.573, 10.254, 0.383], [1.933, 10.511, 1.409], [1.139, 1.857, 0.371], [7.581, 8.535, 4.037], [5.589, 0.833, 5.336], [7.528, 5.366, 0.705], [2.844, 3.16, 1.568], [10.217, 10.247, 7.386], [11.253, 8.687, 0.492], [9.298, 8.716, 2.154], [7.619, 9.717, 8.812], [6.342, 1.081, 2.038], [2.067, 9.769, 5.004], [0.193, 4.259, 3.333], [3.521, 4.048, 4.097], [6.888, 5.711, 6.694], [4.122, 1.979, 7.512], [5.51, 7.094, 1.43], [2.908, 2.839, 9.806], [9.208, 3.166, 9.987], [8.814, 11.22, 2.852], [8.317, 4.366, 3.284], [6.466, 9.801, 6.637], [1.467, 7.858, 9.674], [7.597, 2.631, 5.793], [10.093, 6.573, 3.886], [9.176, 0.828, 8.424], [3.269, 8.333, 0.068], [0.948, 8.598, 7.029], [5.392, 3.864, 5.961], [5.682, 5.676, 10.017], [6.604, 3.276, 8.408], [6.968, 1.367, 10.637], [6.634, 6.045, 4.107], [6.181, 3.184, 3.719], [7.984, 5.519, 8.812], [9.937, 2.628, 1.072], [8.377, 10.952, 5.399], [1.267, 11.236, 7.685], [9.01, 4.928, 5.755], [10.101, 10.411, 10.301], [5.084, 10.802, 9.99], [3.272, 7.986, 2.808], [1.211, 1.601, 3.13], [1.457, 10.673, 10.045], [4.244, 10.594, 7.489], [5.099, 8.069, 8.658], [4.497, 5.276, 7.932], [9.847, 2.376, 3.923], [4.074, 6.865, 5.554], [0.02, 1.708, 9.442], [1.978, 5.929, 7.863], [5.128, 9.92, 1.527], [3.921, 0.856, 0.363], [0.394, 4.236, 10.811], [8.679, 7.676, 10.994], [3.26, 5.364, 11.185], [1.582, 6.707, 4.739], [9.93, 5.514, 1.417], [3.761, 1.284, 3.02], [0.227, 0.823, 5.56], [10.244, 6.629, 8.853], [10.681, 9.57, 4.774], [10.869, 6.303, 6.577], [6.891, 0.794, 7.79], [8.383, 7.867, 6.744], [5.209, 3.894, 1.331], [4.628, 9.25, 4.868], [0.88, 3.877, 5.637]], "Ta": [[0.031, 5.678, 4.821], [8.296, 10.694, 7.304], [7.172, 4.45, 5.042], [1.575, 9.26, 11.289], [7.861, 2.073, 9.26], [8.907, 6.204, 7.244], [0.632, 7.157, 8.137], [9.034, 9.722, 3.835], [0.594, 10.289, 6.054], [9.193, 9.268, 0.297], [9.895, 3.928, 2.376], [5.715, 5.473, 0.526], [4.452, 3.042, 2.918], [11.095, 11.301, 8.959], [3.044, 8.131, 4.593], [5.893, 0.031, 0.635], [2.415, 1.055, 1.584], [5.776, 2.178, 6.744], [2.241, 3.789, 11.191], [5.688, 9.767, 8.558], [0.29, 2.37, 4.509]], "Y": [[9.351, 5.535, 10.597], [7.593, 1.376, 3.914], [3.593, 6.616, 9.401], [3.301, 4.851, 6.2], [6.289, 7.672, 5.6], [8.212, 6.685, 2.598], [3.24, 0.743, 9.153]]}}, "structure_relaxed_by_dft": {"cubic_cell_side_angstrom": 11.165, "positions_angstrom": {"Al": [[6.196, 5.057, 8.264], [4.243, 8.178, 1.559], [4.931, 10.496, 5.763], [10.762, 2.58, 10.636]], "O": [[7.394, 10.097, 0.429], [1.786, 10.287, 1.457], [1.106, 1.868, 0.349], [7.416, 8.434, 4.007], [5.549, 0.865, 5.231], [7.426, 5.155, 0.651], [2.811, 3.054, 1.654], [10.311, 9.776, 7.391], [11.079, 8.382, 0.336], [9.162, 8.559, 2.067], [7.462, 9.584, 8.836], [6.075, 1.108, 2.138], [2.103, 9.983, 4.683], [0.129, 4.205, 3.24], [3.551, 3.713, 4.132], [6.883, 5.782, 6.646], [3.926, 2.197, 7.224], [5.494, 6.918, 1.518], [2.954, 2.867, 9.703], [9.156, 3.046, 9.702], [8.726, 11.028, 2.821], [8.201, 4.432, 3.247], [6.358, 9.649, 6.547], [1.565, 7.981, 9.328], [7.557, 2.622, 5.817], [9.786, 6.625, 3.769], [9.086, 0.592, 8.21], [3.209, 8.103, 0.123], [1.517, 8.388, 6.5], [5.429, 3.912, 5.917], [5.67, 5.713, 9.875], [6.532, 3.223, 8.354], [6.91, 1.312, 10.558], [6.449, 5.973, 4.086], [6.201, 3.131, 3.714], [7.99, 5.455, 8.689], [9.75, 2.566, 0.953], [8.345, 10.736, 5.379], [1.377, 11.023, 7.555], [9.02, 4.971, 5.724], [9.999, 10.402, 10.285], [4.908, 10.697, 9.91], [3.153, 7.858, 2.876], [1.075, 1.55, 3.13], [1.475, 10.58, 9.958], [4.179, 10.624, 7.361], [4.938, 8.027, 8.441], [4.467, 5.193, 7.853], [9.597, 2.384, 3.848], [3.852, 6.722, 5.532], [0.142, 1.712, 9.158], [1.9, 5.781, 7.781], [5.011, 9.723, 1.547], [3.83, 0.851, 0.453], [0.408, 4.22, 10.644], [8.47, 7.543, 10.777], [3.337, 5.272, 11.141], [1.399, 6.611, 4.468], [9.811, 5.494, 1.38], [3.604, 1.072, 3.075], [0.078, 0.856, 5.587], [10.227, 6.637, 8.679], [10.605, 9.361, 4.708], [10.689, 6.621, 6.356], [6.689, 0.731, 7.753], [8.36, 8.077, 6.779], [5.179, 3.685, 1.302], [4.477, 9.098, 4.881], [0.749, 3.893, 5.6]], "Ta": [[11.007, 5.651, 4.681], [8.316, 10.142, 7.195], [7.13, 4.423, 4.982], [1.551, 9.081, 11.133], [7.772, 1.903, 9.092], [8.839, 6.3, 7.175], [0.757, 7.187, 7.827], [8.948, 9.501, 3.775], [0.714, 10.204, 5.871], [9.005, 9.14, 0.242], [9.693, 3.868, 2.255], [5.593, 5.313, 0.522], [4.487, 2.761, 2.892], [11.001, 11.108, 8.829], [2.8, 8.039, 4.664], [5.71, 0.034, 0.671], [2.29, 0.97, 1.647], [5.717, 2.171, 6.69], [2.229, 3.72, 11.121], [5.57, 9.728, 8.457], [0.185, 2.384, 4.495]], "Y": [[9.347, 5.475, 10.418], [7.515, 1.291, 3.94], [3.566, 6.534, 9.286], [3.257, 4.556, 6.187], [6.0, 7.565, 5.532], [7.931, 6.622, 2.461], [3.1, 0.815, 8.925]]}}, "run_times": ["melt and quench on the learned potential PET-MAD-S 1.6 (with VASP's single points, to correct its pressure), 6 runs (101 to 102 atoms): 7,457 to 8,630 s each on 4 vCPUs (AMD EPYC).", "r²SCAN+rVV10 relaxation in VASP, 6 runs (101 to 102 atoms): 403 to 1,710 s each on 16 vCPUs (AMD EPYC, Intel Xeon).", "r²SCAN response to a field in VASP, 4 runs (101 atoms): 963 to 2,849 s each on 16 vCPUs (AMD EPYC, Intel Xeon).", "r²SCAN+rVV10 force constants in VASP, 4 runs (101 atoms): 420 to 1,000 s each on 16 vCPUs (AMD EPYC, Intel Xeon).", "r²SCAN+rVV10 elastic constants in VASP, 6 runs (101 to 102 atoms): 930 to 1,485 s each on 16 vCPUs (AMD EPYC).", "HSE06 levels in VASP, 4 runs (101 atoms): 252 to 333 s each on 16 vCPUs (AMD EPYC).", "r²SCAN optical spectrum in VASP, 4 runs (101 atoms): 557 to 1,455 s each on 16 vCPUs (AMD EPYC)."]}